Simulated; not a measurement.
{"property": "core-level binding energies and their shifts (XPS)", "surface": "bare Rh(111)", "species": "What this step leaves on the surface.", "step": "Dissociative adsorption, on bare Rh(111): InMe₃ dissociates at its bond to Me", "equation": "InMe₃ → InMe₂* + Me*", "notation": "A star marks what is bound to the surface. Me is methyl.", "molecules": ["InMe₃, trimethylindium (TMIn)"], "structure_from": "r²SCAN+rVV10 in our DFT code relaxed it, after a search with a learned potential. In that functional the step's energy is -2.72 eV, where a negative one is downhill. That doesn't show that the step occurs, and the product may have lower forms.", "series": ["Core levels after a step on several surfaces: InMe₃ dissociates at its bond to Me, changing the surface", "Core levels after a step on bare Rh(111): MMe₃ dissociates at its bond to Me, changing the central atom M"], "slab": "The slab was cut from the bulk crystal, with 4 atomic layers. The lowest 2 are held at the bulk's places. Here its cell has 64 Rh, In, 3 C and 9 H in all, on 0.99 nm², which makes 1.01 of the added species per nm².", "definition": "A binding energy is the energy that takes one electron out of that atom's core shell, with the other electrons relaxed and the nuclei held, as in the main line of an X-ray photoelectron spectrum (XPS). It counts from the Fermi level. For a shift from a gas, the clean face's work function is added. A shift is this line less the other, so that a positive one is a higher binding energy. Its initial-state part is the change in the depth of the shell's Kohn–Sham level without a hole, and its final-state part is the rest, which is negative where the hole is better screened. Satellites, multiplets and vibrations are left out.", "method": "Plane-wave PAW DFT in VASP 6.6.1, in r²SCAN, RPBE and PBEsol, all on that one structure, with a cutoff of 450 eV, real-space projectors, Gaussian smearing of 0.15 eV, a Γ-centred 3×3 mesh, and the Coulomb kernel cut off across the vacuum. The PAW files are Rh, In_d, C and H. Each energy is the difference of two self-consistent total energies, with and without the hole (ΔSCF). The hole is spherical and has no spin, and the rest of the core is frozen. The runs have no spin. The electron goes to the Fermi level. Our own classical correction, for a charge and its mirror image with the calculated dipole, takes out the repulsion of the hole's periodic images. Charges are Bader's, from critic2, and count the hole's own. They're only a rough guide to a shift, since a hole makes its atom's basin swell, and the border between two atoms of one element moves easily. So a species' gain of Bader electrons overstates what the hole draws from the slab, most of all where its atom is bonded to the surface. A bond here is a distance within about 0.4 Å of the sum of two covalent radii.", "scale": "The calculation gives only differences, so each functional is made to match one measured line of each element, which no shift depends on: In 3d5/2 at 443.9 eV from the Fermi level in indium (as given by the X-Ray Data Booklet); C 1s at 290.84 eV in CH4 gas (as given by Wang and Chong, 2025); Rh 3d5/2 at 307.2 eV from the Fermi level in rhodium (as given by the X-Ray Data Booklet).", "known_errors": "Our lab check was on faces of metals, clean and with atoms or small molecules. r²SCAN missed 19 measured shifts of the substrate's own top atoms by 0.07 eV on average, or 20% of their mean size (RPBE by 0.06 eV and PBEsol by 0.06 eV), and by 0.1 at most, and had the right sign in 15 of the 15 of 0.2 eV or more. It missed 34 binding energies by 0.20 eV on average, or 0.05% (RPBE by 0.26 eV and PBEsol by 0.27 eV), and by 0.7 at most. In a change of those from one species or surface to another it missed by 0.29 eV, or 23% of the changes' mean size. That met our own marks. It had no case like this one, with such a species on this sort of substrate, so these values' errors may be larger. The scale of In is set in a metallic crystal, and carries over to other materials less well. On such scales r²SCAN's binding energies of gases were off from measurements by -0.1 to +0.1 eV for Sn, -1.2 to -0.3 eV for Ti, -1.1 to -0.3 eV for Cr, +0.3 to +0.4 eV for Fe and +0.2 to +0.9 eV for Co (at most 0.3%), and no other element was tested. A distance between such a line and another element's has that error too, and shifts between like compounds should be surer. On the molecules by which we chose the PAW files, r²SCAN's shifts differed on average from those of all-electron PySCF, whose whole core relaxes, by 0.04 eV for In (2%; 3 molecules; 0.08 eV in the final-state part alone) and 0.05 eV for C (1%; 10 molecules; 0.03 eV in the final-state part alone). No all-electron calculation has tested the frozen core of Rh. In tests on Al, Cu or Ru, a line moved by 0.02 eV on average and 0.07 at most with the holes twice as far apart, at the same coverage (6 holes, in PBEsol); by 0.01 eV on average and 0.02 at most with a finer k-mesh (6 holes, in PBEsol); by 0.04 eV on average and 0.14 at most with a cutoff of 600 eV and exact projectors (6 holes, in r²SCAN). At the top of a tall species the holes' distance moved one by 0.11 eV. No thicker slab of a metal was tested. No shift of a surface species from a free molecule was checked against measurements, and such a one also has the error of the face's vacuum level. The lines are for this coverage, and include the field of the species in the other cells. In three PBEsol tests outside metals, a quarter of the coverage moved a line by 0.14 to 0.37 eV, or 14 to 27% of the species' change to the vacuum level. A line also depends on its structure: bonds 0.02 Å shorter moved one molecule's Hf 4f by 0.22 eV.", "substrate": {"about": "Its own lines are of a hole in a supercell of 64 atoms of the bulk crystal, at the slab's calculated lattice. The scales' crystals have lattices of their own, so even a pure metal's line can differ a little from the one that sets its scale.", "binding_energy_eV": {"Rh 3d5/2": {"r²SCAN": 307.22, "RPBE": 307.22, "PBEsol": 307.22}}, "clean_face's_work_function_eV": {"r²SCAN": 5.14, "RPBE": 4.97, "PBEsol": 5.29}, "work_function_with_the_species_in_r²SCAN_eV": 4.6}, "lines": [{"line": "In 3d5/2", "atom": "In1", "which_is": "In in C2H6In, bonded to 2 C, and to 3 Rh of the surface", "atoms_like_it_with_itself": 1, "bond_lengths_ang": {"C": [2.18, 2.2], "surface Rh": [2.76, 2.78, 2.79]}, "height_over_the_clean_face's_outermost_heavy_atom_ang": 2.3, "binding_energy_eV": {"r²SCAN": 443.32, "RPBE": 443.36, "PBEsol": 443.35}, "shifts": [{"from": "free InMe3's In bonded to 3 C", "eV": {"r²SCAN": -2.03, "RPBE": -2.07, "PBEsol": -1.86}, "initial-state_part_in_r²SCAN_eV": 0.92, "final-state_part_in_r²SCAN_eV": -2.95}], "in_r²SCAN": {"bader_charge_without_and_with_the_hole_e": [0.97, 1.11], "species'_gain_of_bader_electrons_with_the_hole": 0.84, "correction_for_the_hole's_images_already_included_eV": -0.01}}, {"line": "C 1s", "atom": "C2", "which_is": "C in CH3, bonded to 3 H, and to 3 Rh of the surface", "atoms_like_it_with_itself": 1, "bond_lengths_ang": {"H": [1.11, 1.11, 1.12], "surface Rh": [2.23, 2.27, 2.28]}, "height_over_the_clean_face's_outermost_heavy_atom_ang": 1.7, "binding_energy_eV": {"r²SCAN": 283.98, "RPBE": 284.06, "PBEsol": 284.11}, "shifts": [{"from": "free InMe3's C bonded to 3 H and In", "eV": {"r²SCAN": -0.24, "RPBE": -0.3, "PBEsol": -0.07}, "initial-state_part_in_r²SCAN_eV": 2.69, "final-state_part_in_r²SCAN_eV": -2.93}], "in_r²SCAN": {"bader_charge_without_and_with_the_hole_e": [-0.38, -1.17], "species'_gain_of_bader_electrons_with_the_hole": 0.75, "correction_for_the_hole's_images_already_included_eV": 0.0}}, {"line": "C 1s", "atom": "C3", "which_is": "C in C2H6In, bonded to 3 H and In", "atoms_like_it_with_itself": 2, "bond_lengths_ang": {"H": [1.09, 1.09, 1.09], "In": [2.18]}, "height_over_the_clean_face's_outermost_heavy_atom_ang": 3.5, "binding_energy_eV": {"r²SCAN": 282.8, "RPBE": 282.89, "PBEsol": 282.88}, "shifts": [{"from": "free InMe3's C bonded to 3 H and In", "eV": {"r²SCAN": -1.41, "RPBE": -1.47, "PBEsol": -1.31}, "initial-state_part_in_r²SCAN_eV": 0.85, "final-state_part_in_r²SCAN_eV": -2.26}], "in_r²SCAN": {"bader_charge_without_and_with_the_hole_e": [-0.41, -1.21], "species'_gain_of_bader_electrons_with_the_hole": 0.59, "range_of_the_like_atoms'_initial-state_shifts_from_this_one_eV": [0.0, 0.13], "correction_for_the_hole's_images_already_included_eV": -0.1}}, {"line": "Rh 3d5/2", "atom": "Rh4", "which_is": "surface Rh bonded to 9 Rh, and to C of the species", "atoms_like_it_with_itself": 3, "bond_lengths_ang": {"Rh": "2.65 to 2.71", "species C": [2.27]}, "height_over_the_clean_face's_outermost_heavy_atom_ang": 0.0, "binding_energy_eV": {"r²SCAN": 306.94, "RPBE": 306.93, "PBEsol": 306.93}, "shifts": [{"from": "the substrate's own line", "eV": {"r²SCAN": -0.28, "RPBE": -0.29, "PBEsol": -0.28}, "initial-state_part_in_r²SCAN_eV": -0.34, "final-state_part_in_r²SCAN_eV": 0.06}], "in_r²SCAN": {"bader_charge_without_and_with_the_hole_e": [0.05, -0.07], "correction_for_the_hole's_images_already_included_eV": 0.0}}, {"line": "Rh 3d5/2", "atom": "Rh5", "which_is": "surface Rh bonded to 9 Rh, and to In of the species", "atoms_like_it_with_itself": 3, "bond_lengths_ang": {"Rh": "2.63 to 2.73", "species In": [2.76]}, "height_over_the_clean_face's_outermost_heavy_atom_ang": 0.0, "binding_energy_eV": {"r²SCAN": 306.8, "RPBE": 306.79, "PBEsol": 306.79}, "shifts": [{"from": "the substrate's own line", "eV": {"r²SCAN": -0.42, "RPBE": -0.43, "PBEsol": -0.43}, "initial-state_part_in_r²SCAN_eV": -0.51, "final-state_part_in_r²SCAN_eV": 0.09}], "in_r²SCAN": {"bader_charge_without_and_with_the_hole_e": [-0.18, -0.27], "correction_for_the_hole's_images_already_included_eV": 0.0}}], "agreement_of_the_functionals": {"shifts_whose_sign_they_agree_on": 4, "shifts_whose_sign_they_disagree_on": 0, "other_shifts_within_0.1_eV_of_zero_in_one_or_more": 1, "their_mean_span": "0.12 eV, or 14% of the shifts' mean size"}, "clean_face's_top_atoms'_binding_energies_in_r²SCAN_eV": ["Rh bonded to 9 Rh, 0.0 Å deep: 306.79", "Rh bonded to 12 Rh, 2.2 Å deep: 307.41"], "structure": {"about": "In Å, with z along the outward normal. The atoms with lines are numbered, and the rest of the species and the slab's nearest atoms follow.", "cell_ang": [[10.714, 0.0, 0.0], [-5.357, 9.279, 0.0], [0.0, 0.0, 22.0]], "atoms": ["In1 0.00 0.00 0.00", "C2 -1.37 -3.96 -0.64", "C3 1.66 0.71 1.23", "Rh4 -2.72 -3.14 -2.28", "Rh5 -0.03 1.53 -2.30", "H 2.56 0.17 0.95", "H 1.43 0.57 2.28", "H 1.80 1.77 1.01", "H -1.39 -4.99 -0.21", "H -2.27 -3.44 -0.22", "H -0.49 -3.45 -0.20", "C -1.77 -0.75 1.06", "H -1.46 -1.58 1.70", "H -2.11 0.08 1.68", "H -2.59 -1.06 0.41", "Rh -1.37 -5.48 -2.27", "Rh -0.01 -3.15 -2.27", "Rh 1.28 3.80 -2.32", "Rh -4.03 -2.37 -4.45", "Rh -1.36 3.82 -2.31", "Rh -1.37 2.27 -4.47", "Rh -0.03 -0.05 -4.46", "Rh 1.32 2.27 -4.48", "Rh -4.05 -0.82 -2.31", "Rh -5.39 -3.14 -2.31", "Rh -2.71 1.50 -2.31", "Rh 2.65 1.49 -2.31", "Rh -2.70 -4.69 -4.47", "Rh -1.37 -2.37 -4.47", "Rh -1.37 -0.80 -2.29", "Rh 1.34 -0.83 -2.30", "Rh -4.02 3.80 -2.31"]}, "run_times": ["the ground state of a slab in VASP, in PBEsol and then RPBE and then r²SCAN (77 atoms): 2,120 s on 16 vCPUs (AMD EPYC).", "a core hole of a slab in VASP, in PBEsol and then RPBE and then r²SCAN, 5 runs (77 atoms): 1,872 to 2,909 s each on 16 vCPUs (AMD EPYC, Intel Xeon)."]}